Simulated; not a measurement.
{"formula": "Li4Pt3Si", "space_group": "R32", "property": "orbital make-up of the electronic states", "method": {"name": "r²SCAN, with Löwdin's projections of the states", "program": "our DFT code", "known_error": "In our tests on 61 crystals, our DFT code and VASP agreed within 0.05 eV on a centre and 1 point on a share nine times in ten, but another choice of orbitals often changes a share by 10 to 60% of itself, and typically moves a centre by 0.1 eV, or by 0.3 for an early metal's d and 0.7 for a metal's p."}, "notes": ["Our DFT code projects the states on free atoms' orbitals, made orthogonal by Löwdin's method, and our own script averages over energy, so counts and shares are approximate.", "A shell's centre is the mean energy of the middle 80% of its filled states, over all its element's atoms, and its marks are the means around their 10% and 90% points. Its count includes its share of the bonds, so a formally empty shell has one too.", "Energies are from the Fermi level, and states are counted down to −12 eV, or −17 for Si 3p. A shell may have gaps between its marks, so its centre is a mean and needn't be a level. Weight in a distant band can pull a mark far out, and the centre too.", "Densities of states are of both spins, and are converged to about 5%, except beside narrow peaks and in dips. Those at the Fermi level are averaged over about 0.1 eV, so beside a steep edge they take in its tail.", "These states are calculated without spin–orbit coupling, which would split Pt 5d."], "caution": "Some of these results are doubtful; see the notes after them.", "structure": {"cell": {"a": 6.939, "c": 16.32}, "sites": [["Li", "6c", 0, 0, 0.2257], ["Li", "18f", 0.022, 0.2613, 0.9186], ["Pt", "9d", 0.6081, 0, 0], ["Pt", "9e", 0.7387, 0, 0.5], ["Si", "6c", 0, 0, 0.3979]], "relaxed_in": "r²SCAN", "starting_structure": "a calculated one from the Materials Project"}, "values": {"filled_shells": {"Pt 5d": {"electrons_per_atom": 9.2, "centre_eV": -3.36, "lower_mark_eV": -5.4, "upper_mark_eV": -1.8}, "Si 3p": {"electrons_per_atom": 2.9, "centre_eV": -4.73, "lower_mark_eV": -6.9, "upper_mark_eV": -0.8}}, "states_at_the_fermi_level_per_eV_per_atom": 0.27, "mean_states_per_eV_per_atom_in_ranges_from_the_fermi_level": {"−1.5 to 0 eV": 0.25, "−0.3 to 0 eV": 0.21, "0 to 0.3 eV": 0.32, "0 to 1.5 eV": 0.23}, "shares_at_the_fermi_level_percent": {"Pt 5d": 27, "Si 3p": 26, "the rest": 47}, "states_at_the_fermi_level_per_eV_per_atom_of_its_element": {"Pt 5d": 0.2, "Si 3p": 0.56}}, "ground_state": {"method": "r²SCAN", "program": "our DFT code", "energy_above_hull_meV_per_atom": 0, "magnetic_order": "none"}, "notes_on_the_results": {"notes": ["Within 1.5 eV of the Fermi level the density of states, per eV and atom and averaged over about 0.1 eV, is highest (0.46) at the lower end of that range. Within 1.5 eV of the Fermi level it is lowest (0.14) at +1.00 eV.", "The rest of the states lies in shells that aren't named, such as most elements' outer s, or in no orbital, as between the atoms. At the Fermi level it is so large that the named shells are a poor description. Most metals' empty p shells aren't projected on, so their neighbours' counts and shares take in part of that weight."]}, "run_times": {"this_property": ["Our DFT code, r²SCAN single point with density of states (16 atoms, 7×7×7 k-mesh, 12×12×12 k-mesh for the density of states): 39 s on 16 vCPUs (AMD EPYC)."]}}